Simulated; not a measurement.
{"formula": "LaRhZnIn3", "space_group": "Pmma", "property": "orbital make-up of the electronic states", "method": {"name": "r²SCAN, with Löwdin's projections of the states", "program": "our DFT code", "known_error": "In our tests on 61 crystals, our DFT code and VASP agreed within 0.05 eV on a centre and 1 point on a share nine times in ten, but another choice of orbitals often changes a share by 10 to 60% of itself, and typically moves a centre by 0.1 eV, or by 0.3 for an early metal's d and 0.7 for a metal's p."}, "notes": ["Our DFT code projects the states on free atoms' orbitals, made orthogonal by Löwdin's method, and our own script averages over energy, so counts and shares are approximate.", "A shell's centre is the mean energy of the middle 80% of its filled states, over all its element's atoms, and its marks are the means around their 10% and 90% points. Its count includes its share of the bonds, so a formally empty shell has one too.", "In our tests against measurement (in arXiv:1505.05245 and arXiv:2007.11150), r²SCAN put the d states of Zn and Cd 1.6 to 3.2 eV too high.", "Energies are from the Fermi level, and states are counted down to −12 eV, or −17 for La 5d, Zn 3d, In 5s and In 5p. A shell may have gaps between its marks, so its centre is a mean and needn't be a level. Weight in a distant band can pull a mark far out, and the centre too.", "Densities of states are of both spins, and are converged to about 5%, except beside narrow peaks and in dips. Those at the Fermi level are averaged over about 0.1 eV, so beside a steep edge they take in its tail.", "The rest of the states lies in shells that aren't named, such as most elements' outer s, or in no orbital, as between the atoms. Most metals' empty p shells aren't projected on, so their neighbours' counts and shares take in part of that weight.", "The d shell of La is wide enough to take in part of the neighbours' states, so its weight in the filled states and at the Fermi level can be too high.", "The f shell of La is empty in the free atom, so its count is mixed in from other states, and its weight in the filled states and at the Fermi level depends much on the projection.", "These states are calculated without spin–orbit coupling, which would split In 5p."], "structure": {"cell": {"a": 8.143, "b": 4.358, "c": 7.446}, "sites": [["La", "2e", 0.25, 0, 0.3858], ["Rh", "2e", 0.25, 0, 0.8081], ["Zn", "2a", 0, 0, 0], ["In", "2f", 0.25, 0.5, 0.0527], ["In", "4j", 0.0594, 0.5, 0.6959]], "relaxed_in": "r²SCAN", "starting_structure": "a guess, made by putting other elements into another crystal's structure, and relaxing or resizing it with learned potentials"}, "values": {"filled_shells": {"La 5d": {"electrons_per_atom": 2.2, "centre_eV": -2.15, "lower_mark_eV": -5.9, "upper_mark_eV": -0.4}, "La 4f": {"electrons_per_atom": 0.2, "centre_eV": -1.23, "lower_mark_eV": -3.6, "upper_mark_eV": -0.2}, "Rh 4d": {"electrons_per_atom": 8.5, "centre_eV": -2.32, "lower_mark_eV": -3.9, "upper_mark_eV": -1.1}, "Zn 3d": {"electrons_per_atom": 10.0, "centre_eV": -7.19, "lower_mark_eV": -7.3, "upper_mark_eV": -6.9}, "In 5s": {"electrons_per_atom": 1.1, "centre_eV": -5.69, "lower_mark_eV": -8.3, "upper_mark_eV": -2.4}, "In 5p": {"electrons_per_atom": 2.2, "centre_eV": -2.76, "lower_mark_eV": -6.8, "upper_mark_eV": -0.5}}, "states_at_the_fermi_level_per_eV_per_atom": 0.34, "mean_states_per_eV_per_atom_in_ranges_from_the_fermi_level": {"−1.5 to 0 eV": 0.56, "−0.3 to 0 eV": 0.46, "0 to 0.3 eV": 0.28, "0 to 1.5 eV": 0.4}, "shares_at_the_fermi_level_percent": {"In 5p": 43, "La 5d": 27, "Rh 4d": 16, "La 4f": 4, "In 5s": 3, "Zn 3d": 1, "the rest": 8}, "states_at_the_fermi_level_per_eV_per_atom_of_its_element": {"La 5d": 0.54, "La 4f": 0.075, "Rh 4d": 0.32, "Zn 3d": 0.012, "In 5s": 0.018, "In 5p": 0.29}}, "ground_state": {"method": "r²SCAN", "program": "our DFT code", "energy_above_hull_meV_per_atom": 0, "magnetic_order": "none"}, "notes_on_the_results": {"notes": ["Within 1.5 eV of the Fermi level the density of states, per eV and atom and averaged over about 0.1 eV, is highest (0.86) at +1.15 eV. Within 1.5 eV of the Fermi level it is lowest (0.13) at +0.70 eV."]}, "run_times": {"this_property": ["Our DFT code, r²SCAN single point with density of states (12 atoms, 200 k-points, 1,080-point k-mesh for the density of states): 35 s on 16 vCPUs (AMD EPYC)."]}}